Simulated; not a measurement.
{"formula": "Ca2Ag6Al3", "space_group": "R-3c", "property": "relaxed structure and formation energy", "method": {"name": "r²SCAN", "program": "dft", "known_error": "On alloys and other crystals with few anions or none in our tests, it missed measured formation enthalpies by 0.05 eV per atom and volumes by 1.5% on average. Its competing phases and elements may have used any of our builds. Put on one zero, their energies agreed within 0.13 meV per atom in nine of ten, but about one magnetic run in fifty ended in another state."}, "notes": ["A learned potential took the relaxation's first steps, and DFT finished it. No distortion of lower symmetry was looked for, except any that an order of spins or orbitals brings, so the crystal may be unstable against one.", "The hull is built from a list of measured and predicted phases of these elements, in the same method. Most of those were relaxed by a learned potential and then loosely by DFT, which in a few left the potential's cell as it was.", "In our tests the cohesive energies of 22 transition metals missed by 0.4 eV per atom on average, and a compound carries its elements' errors in proportion.", "The states at the Fermi level are averaged over about 0.1 eV.", "The formation energy is relative to fcc Ca, fcc Ag and fcc Al.", "Our list of phases has no other structure of this formula, so none was compared."], "values": {"formation_energy_eV_per_atom": -0.268, "energy_above_hull_meV_per_atom": 0, "cohesive_energy_eV_per_atom": 3.19, "band_gap_eV": 0.0, "states_at_fermi_level_per_eV_per_atom": 0.4, "unenhanced_sommerfeld_coefficient_mJ_per_K2_per_mol_of_atoms": 0.94, "density_g_per_cm3": 6.06, "volume_Å3_per_atom": 20.14, "magnetic_order": "none", "dimensions_of_bonding": 3, "is_polar": false, "nearest_neighbours_Å": {"Ag–Al": 2.61, "Ca–Ag": 3.23}, "neighbours": {"Ca": "12 Ag at 3.23 to 3.64 Å, 6 Al (3 at 3.51 and 3 at 3.87 Å) and 1 Ca at 4.03 Å", "Ag": "3 Al (1 at 2.61, 1 at 2.62 and 1 at 2.77 Å), 4 Ag (2 at 2.85, 1 at 2.95 and 1 at 3.00 Å) and 4 Ca at 3.23 to 3.64 Å", "Al": "6 Ag (2 at 2.61, 2 at 2.62 and 2 at 2.77 Å), 2 Al at 2.79 Å and 2 Ca at 3.51 Å"}, "lowest_mixture_of_other_formulas": [{"formula": "CaAg3Al2", "space_group": "Cmmm", "share_of_atoms": 0.818, "formation_energy_eV_per_atom": -0.275, "structure_is_by_analogy": true}, {"formula": "Ca2Ag7", "space_group": "Cmcm", "share_of_atoms": 0.136, "formation_energy_eV_per_atom": -0.218, "structure_is_from": "the Materials Project"}, {"formula": "CaAg2", "space_group": "Imma", "share_of_atoms": 0.045, "formation_energy_eV_per_atom": -0.28, "structure_is_from": "the Materials Project"}], "energy_above_that_mixture_meV_per_atom": -1}, "structure": {"cell": {"a": 8.326, "c": 22.137}, "sites": [["Ca", "12c", 0, 0, 0.0911], ["Ag", "36f", 0.015, 0.3687, 0.3493], ["Al", "18e", 0.1932, 0, 0.25]], "relaxed_in": "r²SCAN", "before_relaxation": {"source": "a guess, made by putting other elements into another crystal's structure, and relaxing or resizing it with learned potentials", "space_group": "R-3c", "cell": {"a": 8.366, "c": 21.904}, "sites": [["Ca", "12c", 0, 0, 0.093], ["Ag", "36f", 0.0135, 0.3673, 0.3494], ["Al", "18e", 0.1903, 0, 0.25]]}}, "notes_on_the_results": {"notes": ["The relaxed crystal is itself among the listed phases, one built by analogy with a form of Ca₂Au₆Al₃.", "No lower state came from starting with parallel spins."]}, "run_times": {"relaxation_and_ground_state": ["The learned potential PET-MAD, first guess at the structure, which DFT may not use (22 atoms): 15 s on 4 vCPUs (AMD EPYC).", "r²SCAN single point, 2 runs (22 atoms): 11 s (108 k-points, light settings) and 28 s (3×3×3 k-mesh, spin-polarised) on 4 vCPUs.", "r²SCAN single point, 3 runs (22 atoms): from 16 s (108 k-points, spin-polarised, light settings) to 20 s (6×6×6 k-mesh) on 16 vCPUs (Intel Xeon), summing to 52 s.", "r²SCAN relaxation (22 atoms, 108 k-points, 5 steps): 25 s on 16 vCPUs (Intel Xeon).", "r²SCAN single point with band energies (22 atoms, 100 k-points, bands at 65 k-points): 54 s on 16 vCPUs (Intel Xeon).", "Together these used 39 vCPU-minutes."]}}